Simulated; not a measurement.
{"formula": "Ba2AlRuO6", "space_group": "R-3m", "property": "band gap", "method": {"name": "HSE06, without phonons or spin–orbit coupling", "program": "dft", "known_error": "In our one test on a magnet of a 4d or 5d metal HSE06's gap was about 2 eV wider than the measured one, and in 44 magnetic insulators of 3d metals it missed by 0.7 eV on average."}, "notes": ["Excitations within a partly filled d shell can absorb light far below this gap.", "Coordinates of k are in the reciprocal axes of the conventional cell.", "The remaining notes are on the crystal's structure and ground state.", "r²SCAN can choose the wrong magnetic order, or give one to a crystal that really has none."], "caution": "The crystal's structure or ground state is in some doubt; see the notes after the results.", "values": {"band_gap_eV": 2.6, "gap_type": "direct", "valence_top_at": "zone-boundary point k = (0.5, 0, 0.5)", "conduction_bottom_at": "zone-boundary point k = (0.5, 0, 0.5)", "least_direct_gap_eV": 2.6}, "structure": {"cell": {"a": 5.692, "c": 27.899}, "sites": [["Ba", "6c", 0, 0, 0.1286], ["Ba", "6c", 0, 0, 0.2857], ["Al", "3a", 0, 0, 0], ["Al", "3b", 0, 0, 0.5], ["Ru", "6c", 0, 0, 0.4084], ["O", "18h", 0.1487, 0.8513, 0.4563], ["O", "18h", 0.1635, 0.8365, 0.039]], "relaxed_in": "r²SCAN", "starting_structure": "a calculated one from the Alexandria database"}, "ground_state": {"method": "r²SCAN", "program": "dft", "energy_above_hull_meV_per_atom": 0, "band_gap_eV": 1.31, "magnetic_order": "antiferromagnetic"}, "notes_on_the_results": {"notes": ["The remaining notes are on the crystal's structure and ground state.", "The ground state leaves out spin–orbit coupling, which is strong on Ru, and can change or remove the moments, and with them the order and any gap."]}, "run_times": {"this_property": ["HSE06 single point (20 atoms, 32 k-points, spin-polarised): 39 s on 16 vCPUs (AMD EPYC)."]}}